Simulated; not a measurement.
{"formula": "SrMg2O3", "space_group": "Immm", "property": "Raman spectrum", "method": {"name": "harmonic modes at Γ, from force constants, Born charges and Raman tensors by perturbation theory in r²SCAN, with Placzek's formula for a powder's areas at 532 nm and 300 K, off resonance", "program": "The DFT code, with our own scripts for the modes, their symmetries and their areas", "known_error": "In our tests on 40 insulators, half of 110 measured Raman lines were met within 1.4%, and nine in ten within 7%; the line of largest area was the one that is measured strongest in 8 of 10 crystals (whose spectra we took from memory), and no efficiency was set against a measured one."}, "notes": ["Strongest means of largest area. Widths aren't calculated, and a narrow line may stand taller.", "Only a few kinds of bond are examined in naming a mode's motion, so it may also stretch others.", "The remaining notes are on the crystal's structure and ground state.", "The gap in r²SCAN is typically 20 to 30% too narrow, by our tests."], "caution": "Some of these results are doubtful; see the notes after them.", "structure": {"cell": {"a": 3.354, "b": 4.139, "c": 10.55}, "sites": [["Sr", "2a", 0, 0, 0], ["Mg", "4i", 0, 0, 0.3104], ["O", "2c", 0.5, 0.5, 0], ["O", "4j", 0.5, 0, 0.2014]], "relaxed_in": "r²SCAN", "starting_structure": "a calculated one from the Open Quantum Materials Database"}, "values": {"lines_allowed_by_symmetry": 6, "strongest_line_cm-1": 485, "strongest_line_percent_of_area": 46, "strongest_line_efficiency_1e-9_per_cm_per_sr": 13, "total_efficiency_1e-9_per_cm_per_sr": 28, "lines": [{"frequency_cm-1": 325, "symmetry": "B2g", "area_percent_of_strongest": "<1", "kinetic_energy_and_motion": "Mg 84%, O 16%"}, {"frequency_cm-1": 376, "symmetry": "B3g", "area_percent_of_strongest": "<1", "kinetic_energy_and_motion": "Mg 96%"}, {"frequency_cm-1": 395, "symmetry": "Ag", "area_percent_of_strongest": 90, "kinetic_energy_and_motion": "O 100%"}, {"frequency_cm-1": 427, "symmetry": "Ag", "area_percent_of_strongest": 23, "kinetic_energy_and_motion": "Mg 100%"}, {"frequency_cm-1": 485, "symmetry": "B2g", "area_percent_of_strongest": 100, "kinetic_energy_and_motion": "O 84%, Mg 16%; stretches Mg–O"}, {"frequency_cm-1": 557, "symmetry": "B3g", "area_percent_of_strongest": 2, "kinetic_energy_and_motion": "O 96%; stretches Mg–O"}], "optical_modes_by_where_symmetry_allows_them": {"Raman": "2Ag + 2B2g + 2B3g", "infrared": "3B1u + 3B2u + 3B3u"}, "mean_electronic_permittivity": 3.27}, "ground_state": {"method": "r²SCAN", "program": "dft", "energy_above_hull_meV_per_atom": 70, "magnetic_order": "none"}, "notes_on_the_results": {"notes": ["The line at 395 cm⁻¹ is 90% as strong as the strongest, so a small error could make them change places.", "In the vibration at 485 cm⁻¹, with the largest move of an atom taken as 0.1 Å, the first-order changes of length include −0.11 to +0.11 Å for Mg–O (2.00 to 2.07 Å long, and changing most at 2.03) and −0.06 to +0.06 Å for Sr–O (2.66 to 2.71 Å long, and changing most at 2.71).", "For the three strongest lines, the sites with at least 15% of the kinetic energy are: O2 (84%) and Mg (16%) in the B2g line at 485 cm⁻¹; O2 (100%) in the Ag line at 395 cm⁻¹; Mg (100%) in the Ag line at 427 cm⁻¹. An element's sites are numbered in the structure's order.", "A separate calculation of its harmonic spectrum, by frozen waves, found no imaginary mode at its own wavevectors.", "The remaining notes are on the crystal's structure and ground state.", "The crystal's relaxation began in space group Pmmn with 12 atoms in the primitive cell, and ended within 0.03 Å of the higher symmetry of space group Immm."]}, "run_times": {"this_property": ["r²SCAN DFPT Γ-point phonons, permittivity and Born charges with their ground state (6 atoms, 144 k-points, further k-points of its own for the field's response): 24 s on 4 vCPUs (AMD EPYC).", "r²SCAN DFPT Raman tensors and χ⁽²⁾ with their ground state (6 atoms, 48 k-points, 324-point k-mesh for the density and further k-points of its own for the field's response): 10 s on 16 vCPUs (AMD EPYC).", "Together these used 4.3 vCPU-minutes."]}}